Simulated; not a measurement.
{"formula": "Ag3PO4", "space_group": "P-43n", "property": "relaxed structure and ground state", "method": {"name": "vdW-DF2", "program": "VASP 6.6.1", "in_general": "The crystal is relaxed with density functional theory in VASP, a plane-wave PAW code, using vdW-DF2, a nonlocal van der Waals functional, with spin. DFT starts from a learned potential's guess (PET-MAD or PET-OMat) where that lies near the starting structure, and from the starting structure too where the guess goes far. A few collinear magnetic orders are tried wherever a moment survives, and the relaxation keeps the starting symmetry unless such an order lowers it. All this is at 0 K, for perfectly ordered crystals, without zero-point energy, spin–orbit coupling or a Hubbard U. VASP gives the energies, forces and stresses, and our own optimiser moves the atoms and the cell, with the stress corrected for the finite cutoff."}, "values": {"volume_Å3_per_atom": 15.1, "density_g_per_cm3": 5.75, "formation_energy_eV_per_atom": -1.233, "band_gap_eV": 0.18, "least_direct_gap_eV": 0.3, "magnetic_order": "none"}, "structure": {"cell": {"a": 6.229}, "sites": [["Ag", "6c", 0.25, 0.5, 0], ["P", "2a", 0, 0, 0], ["O", "8e", 0.1465, 0.1465, 0.1465]], "relaxed_in": "vdW-DF2", "starting_structure": "a measured one from the Crystallography Open Database", "before_relaxation": {"space_group": "P-43n", "cell": {"a": 6.026}, "sites": [["Ag", "6c", 0.25, 0.5, 0], ["P", "2a", 0, 0, 0], ["O", "8e", 0.1486, 0.1486, 0.1486]]}}, "measured": ["Measured at an unlisted temperature: a = 6.026 Å (Masse et al., Zeitschrift für Kristallographie 144, 76, 1976; COD 1007043). The relaxed volume is 10.4% larger. In the measured cell, the relaxed fractional coordinates put every atom within 0.03 Å of its measured place."], "notes_on_the_results": {"notes": ["Relaxed Ag₃PO₄: space group P-43n, 16 atoms in the primitive cell, 15.10 Å³ per atom, 5.75 g/cm³", "Neighbours: Ag has 4 O at 2.47 Å and 2 Ag at 3.11 Å [AgO₄, with angles of 94 and 150°]. P has 4 O at 1.58 Å. O has 1 P at 1.58 Å and 3 Ag at 2.47 Å.", "Formation energy: −1.233 eV per atom, from fcc Ag (space group Fm-3m), black P (space group Cmce; measured enthalpies start from red P or else from white P, which lies higher) and O₂ molecules.", "Magnetism: no moments. No lower state came from starting with parallel or opposed spins.", "Band gap (vdW-DF2): 0.18 eV, indirect, from M to Γ. The least direct gap is 0.30 eV, at Γ."]}, "run_times": {"this_calculation": ["VASP, vdW-DF2 single point, 5 runs (16 atoms): from 33 s (3×3×3 k-mesh, spin-polarised, light settings) to 94 s (54 k-points, spin-polarised, light settings) on 32 vCPUs, summing to 4.0 min.", "The learned potential PET-OMat, finite-difference Hessian to precondition DFT's relaxation (16 atoms): 8 s on 4 vCPUs (AMD EPYC).", "VASP, vdW-DF2 relaxation (16 atoms, 54 k-points, 4 steps): 1.9 min on 32 vCPUs (Intel Xeon).", "VASP, vdW-DF2 single point with band energies (16 atoms, 5×5×5 k-mesh, bands at 42 k-points): 1.7 min on 32 vCPUs (AMD EPYC).", "Together these used 4.1 vCPU-hours."]}}